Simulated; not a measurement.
{"material": "amorphous SiO₂/largely crystalline HfO₂ with an oxide layer of 50% Gd and 50% Sc, at 3.6×10¹⁴ cations/cm²", "family": "thinner and thicker dipole layers between amorphous silica and largely crystalline hafnia", "design": {"dopant": "Gd", "codopant": "Sc", "share": 50, "cations": 4}, "added_cations_1e14_per_cm2": {"Gd": 1.81, "Sc": 1.81}, "method": "Learned potentials made this structure. NEP89 quenched the two films, and PET-MAD relaxed them, and then, with every mass set to 25 u, melted the middle of the stack at 5000 K, held it at 3200 K for 4.5 ps, cooled it to 1400 K in 9 ps and then to 100 K, and relaxed it. r²SCAN in VASP at 420 eV (PAW, Γ point, dipole correction) then relaxed it for up to 12 steps, towards 0.12 eV/Å. Atoms tagged 0 stayed where the potentials put them, and those tagged 2 moved as one body. A threshold shift is the vacuum step of a blank, which is the same stack with a layer of HfO₂, less this stack's. The learned potential is poor for open 4f shells, so it melted Y in place of Gd, and only the DFT relaxation tells the two apart. There Gd is trivalent, with its 4f electrons held in the core, so their levels are left out of the gap. Our DFT code has no PAW file of Eu, Gd or Yb with 4f in the core, so VASP calculated these cells. The undoped ones are our DFT code's. The blank's layer has as many cations as this one. What HSE06 adds to the blank is taken from a blank with eight. No cell was tested for whether bonds still join the silica to the hafnia.", "check_against_measurements": "At this dose the method failed its check. With La, Al and Y, mean shifts from the blank were 0.165 V off, where predicting no shift gives 0.166, though the three came out in the measured order. From the stack with no layer, which wasn't the check's zero, they were 0.05 V off. The measured values were interpolated or scaled from other doses, and the other elements and quantities are unchecked at this one. Measured with Gd alone, in other stacks: about −0.35 V from a cap of unknown dose, though +0.11 V without the gate's silicon overlayer (Caraveo-Frescas et al., Applied Physics Letters, 2012). Measured with Sc alone, in other stacks: −0.05 V for a whole film of its oxide, with fixed charge taken out (Adachi et al., ECS Transactions 11(4), 157, 2007).", "limits": "There is no silicon channel, gate metal or fixed charge, and the layer was put at the interface by hand. The potentials have no explicit long-range electrostatics. PET-MAD's energies favour large dipoles more than r²SCAN's do, so it probably exaggerates differences between layers. The slab's free faces can set its gap. The melt's height is fixed by an assumed volume for each oxide, which the added thickness mostly repeats.", "note": "This is one small glass. Its step scatters from glass to glass by 0.6 to 1.2 V, depending on the layer, so only the mean of many is a prediction. A state's shares are of its weight inside VASP's PAW spheres, and another division would give other shares.", "zero_of_the_shifts": "The blank only adds HfO₂ to HfO₂, which should shift nothing, yet its vacuum step lies 0.21 ± 0.05 V from that of the stack with no layer, for an unknown cause. So the zero of these shifts is unsure by about that much, and those from the blank were mostly more negative than the measured ones. This layer's mean shift is negative from the blank and positive from the stack with no layer, so the calculation doesn't show which way it moves a threshold.", "threshold_shift_of_all_cells_V": {"mean": -0.132, "standard_error": 0.083, "cells": 128, "mean_from_the_stack_with_no_layer": 0.081}, "r2SCAN": {"vacuum_step_hafnia_less_silica_eV": -0.882, "slab_gap_eV": 4.183, "highest_filled_state_shares": {"O": 0.94, "Si": 0.0, "Hf": 0.06, "Gd": 0.0, "Sc": 0.0}, "lowest_empty_state_shares": {"O": 0.1, "Si": 0.0, "Hf": 0.36, "Gd": 0.04, "Sc": 0.49}, "threshold_shift_V": -0.997, "largest_force_left_eV_per_angstrom": 0.077, "dopants": {"Gd": {"effective_coordination_number": 6.07, "oxygen_bond_angstrom": 2.365, "share_of_its_oxygens_on_Si": 0.45, "share_of_its_oxygens_on_Hf": 0.55}, "Sc": {"effective_coordination_number": 5.36, "oxygen_bond_angstrom": 2.133, "share_of_its_oxygens_on_Si": 0.3, "share_of_its_oxygens_on_Hf": 0.8}}, "Si_O_Si_bridges": 44, "oxygens_on_one_Si": 8, "O_O_bonds": 0}, "structure_from_the_learned_potentials": {"cell_angstrom": [10.5, 10.5, 28.0], "elements": "O Si Si O O Si Si O O Si O O O O O O Si Si O O O O O Si O O O O O Si O O Si Si Si O O O O O Si O Si O O Si O Si O O O O O O Si Si Si O Si O Si O O O O O Si Si Si O O O O O Hf O O O O O Hf O Hf O Hf O O O O Hf O O O O O Hf O Hf Hf O Hf O O Hf Hf O O O O Hf O O Hf O O Hf Hf O Hf Hf O Hf Hf O O O Hf O O O O Hf O Hf O O Hf Hf O O O O O O O Gd O Sc O Gd Sc O O O", "tags": "1000100101101101111100110000111110100111001011001001100111001011001001112222122121212212112222211222212112121122122112121111112121122112221111111111111111", "positions_angstrom": [[4.771, 9.439, 14.456], [0.858, 0.258, 6.692], [0.683, 7.931, 6.344], [0.767, 7.976, 7.974], [9.579, 7.42, 16.61], [5.648, 7.048, 6.598], [1.409, 3.101, 6.757], [5.764, 3.855, 14.261], [6.904, 7.275, 5.546], [2.944, 1.753, 12.336], [0.388, 8.506, 12.041], [8.52, 2.298, 8.219], [3.926, 2.992, 12.662], [6.336, 0.366, 12.906], [2.857, 6.079, 8.063], [3.778, 0.348, 12.352], [3.016, 6.772, 13.696], [7.658, 1.005, 12.133], [8.48, 7.969, 11.204], [2.061, 9.058, 10.191], [10.346, 3.455, 6.498], [1.143, 9.414, 5.81], [1.866, 1.696, 13.574], [9.573, 9.096, 11.28], [4.306, 6.373, 5.942], [8.108, 4.556, 6.998], [7.948, 8.412, 7.63], [8.141, 2.042, 5.746], [8.948, 10.404, 12.041], [7.876, 2.721, 9.686], [0.017, 3.754, 13.058], [0.731, 4.164, 10.537], [5.611, 7.824, 10.597], [8.178, 8.204, 6.01], [4.974, 9.895, 12.922], [1.36, 10.481, 8.214], [1.685, 6.778, 5.816], [2.307, 2.065, 10.854], [6.289, 9.002, 9.628], [1.856, 6.586, 10.611], [8.206, 0.493, 6.3], [6.148, 6.028, 7.746], [9.994, 4.141, 11.588], [6.993, 0.261, 7.394], [3.89, 5.594, 12.987], [1.82, 8.008, 11.398], [1.627, 2.932, 8.344], [8.802, 3.104, 6.823], [9.992, 9.503, 9.785], [5.395, 8.51, 7.328], [6.852, 3.969, 9.249], [8.988, 3.154, 10.769], [4.303, 7.081, 9.988], [9.749, 0.4, 6.814], [2.838, 5.842, 6.469], [1.979, 3.362, 9.898], [8.171, 6.451, 10.771], [6.555, 6.527, 10.936], [6.639, 9.308, 8.063], [1.596, 1.596, 6.124], [4.305, 4.162, 13.72], [2.412, 4.269, 6.184], [5.32, 8.655, 11.948], [7.223, 1.498, 10.613], [9.667, 7.594, 5.82], [8.064, 9.692, 5.305], [3.096, 6.037, 9.663], [0.899, 9.18, 9.065], [7.376, 5.182, 8.315], [8.424, 6.047, 9.212], [8.224, 1.915, 13.323], [3.22, 4.438, 9.956], [4.544, 6.559, 20.884], [4.214, 8.308, 22.695], [3.065, 10.059, 22.269], [7.023, 4.809, 22.648], [8.376, 5.583, 18.339], [9.467, 8.312, 22.692], [7.065, 10.062, 20.689], [2.684, 1.434, 17.809], [0.402, 1.309, 21.162], [8.061, 1.388, 18.737], [5.658, 4.808, 21.17], [8.565, 0.596, 15.723], [3.068, 3.058, 22.266], [1.77, 4.814, 22.645], [1.49, 6.545, 14.269], [7.071, 6.553, 20.687], [6.556, 2.935, 17.055], [6.799, 10.255, 18.615], [4.541, 3.059, 20.876], [4.54, 10.062, 20.884], [9.792, 6.562, 20.879], [1.769, 1.309, 22.635], [9.466, 4.814, 22.695], [1.81, 9.986, 18.523], [0.55, 8.336, 19.086], [8.321, 6.559, 22.272], [5.656, 1.311, 21.174], [9.464, 1.305, 22.69], [8.32, 3.06, 22.277], [4.429, 1.639, 15.838], [1.816, 3.063, 20.682], [1.23, 3.181, 18.113], [2.951, 5.578, 16.591], [7.072, 3.06, 20.691], [1.162, 4.374, 16.472], [9.792, 3.063, 20.887], [0.542, 1.187, 18.99], [9.614, 0.963, 17.454], [9.786, 10.059, 20.874], [7.025, 8.309, 22.641], [10.338, 6.605, 18.302], [1.816, 10.056, 20.682], [1.82, 6.559, 20.682], [7.757, 3.454, 18.59], [6.473, 6.491, 18.374], [4.21, 1.314, 22.695], [4.843, 8.424, 16.295], [3.068, 6.558, 22.27], [4.548, 6.594, 17.457], [4.54, 2.445, 17.655], [0.705, 8.077, 15.426], [9.124, 5.53, 11.687], [1.535, 6.936, 17.06], [0.689, 1.805, 15.845], [0.407, 4.813, 21.168], [3.763, 7.063, 15.122], [1.773, 8.311, 22.639], [0.578, 4.862, 19.045], [9.614, 3.024, 17.713], [8.319, 10.058, 22.271], [7.022, 1.313, 22.65], [8.174, 8.885, 16.137], [5.991, 8.371, 19.026], [4.212, 4.805, 22.69], [0.406, 8.313, 21.164], [5.654, 8.31, 21.17], [9.511, 8.912, 14.585], [5.414, 1.226, 19.009], [5.978, 4.65, 19.019], [8.612, 9.563, 17.946], [3.316, 9.442, 17.182], [3.265, 4.012, 17.891], [6.769, 7.438, 16.483], [10.187, 0.514, 14.134], [6.289, 9.928, 16.657], [1.179, 3.484, 14.652], [2.879, 7.974, 12.607], [6.571, 1.98, 14.996], [2.558, 0.597, 15.756], [3.176, 4.21, 14.946], [0.604, 9.953, 16.978], [1.576, 9.7, 14.668]]}, "structure_after_r2SCAN": {"cell_angstrom": [10.5, 10.5, 28.0], "elements": "O Si Si O O Si Si O O Si O O O O O O Si Si O O O O O Si O O O O O Si O O Si Si Si O O O O O Si O Si O O Si O Si O O O O O O Si Si Si O Si O Si O O O O O Si Si Si O O O O O Hf O O O O O Hf O Hf O Hf O O O O Hf O O O O O Hf O Hf Hf O Hf O O Hf Hf O O O O Hf O O Hf O O Hf Hf O Hf Hf O Hf Hf O O O Hf O O O O Hf O Hf O O Hf Hf O O O O O O O Gd O Sc O Gd Sc O O O", "tags": "1000100101101101111100110000111110100111001011001001100111001011001001112222122121212212112222211222212112121122122112121111112121122112221111111111111111", "positions_angstrom": [[4.614, 9.515, 14.346], [0.858, 0.258, 6.692], [0.683, 7.931, 6.344], [0.767, 7.976, 7.974], [9.47, 7.552, 16.372], [5.648, 7.048, 6.598], [1.409, 3.101, 6.757], [5.786, 4.001, 14.093], [6.904, 7.275, 5.546], [2.974, 1.782, 12.26], [0.358, 8.526, 11.996], [8.52, 2.298, 8.219], [3.969, 3.013, 12.57], [6.283, 0.333, 12.8], [2.857, 6.079, 8.063], [3.766, 0.365, 12.18], [2.983, 6.807, 13.571], [7.565, 0.981, 11.995], [8.466, 7.912, 11.217], [2.068, 9.091, 10.172], [10.346, 3.455, 6.498], [1.143, 9.414, 5.81], [1.936, 1.74, 13.522], [9.523, 9.073, 11.235], [4.306, 6.373, 5.942], [8.108, 4.556, 6.998], [7.948, 8.412, 7.63], [8.141, 2.042, 5.746], [8.861, 10.41, 11.892], [7.826, 2.693, 9.648], [-0.079, 3.581, 12.988], [0.675, 4.172, 10.51], [5.597, 7.799, 10.575], [8.178, 8.204, 6.01], [4.905, 9.897, 12.818], [1.36, 10.481, 8.214], [1.685, 6.778, 5.816], [2.27, 2.082, 10.816], [6.297, 8.976, 9.622], [1.814, 6.614, 10.577], [8.206, 0.493, 6.3], [6.148, 6.028, 7.746], [9.924, 4.066, 11.544], [6.993, 0.261, 7.394], [3.847, 5.643, 12.824], [1.792, 8.04, 11.362], [1.627, 2.932, 8.344], [8.802, 3.104, 6.823], [9.965, 9.459, 9.741], [5.395, 8.51, 7.328], [6.852, 3.969, 9.249], [8.961, 3.061, 10.717], [4.281, 7.085, 9.965], [9.749, 0.4, 6.814], [2.838, 5.842, 6.469], [1.942, 3.383, 9.886], [8.137, 6.404, 10.781], [6.522, 6.49, 10.914], [6.639, 9.308, 8.063], [1.596, 1.596, 6.124], [4.309, 4.243, 13.587], [2.412, 4.269, 6.184], [5.308, 8.619, 11.925], [7.111, 1.466, 10.487], [9.667, 7.594, 5.82], [8.064, 9.692, 5.305], [3.071, 6.049, 9.662], [0.899, 9.18, 9.065], [7.376, 5.182, 8.315], [8.426, 6.036, 9.216], [8.121, 1.96, 13.12], [3.181, 4.454, 9.972], [4.382, 6.693, 20.574], [4.052, 8.442, 22.385], [2.904, 10.193, 21.959], [6.861, 4.943, 22.338], [8.261, 5.692, 18.073], [9.305, 8.446, 22.382], [6.904, 10.196, 20.379], [2.587, 1.537, 17.587], [0.24, 1.443, 20.852], [7.943, 1.513, 18.47], [5.497, 4.942, 20.86], [8.491, 0.713, 15.494], [2.907, 3.192, 21.956], [1.609, 4.948, 22.335], [1.443, 6.586, 14.096], [6.91, 6.687, 20.377], [6.422, 3.035, 16.846], [6.7, 10.389, 18.332], [4.38, 3.193, 20.566], [4.378, 10.196, 20.574], [9.631, 6.696, 20.569], [1.608, 1.443, 22.325], [9.304, 4.948, 22.385], [1.683, 10.089, 18.256], [0.396, 8.468, 18.802], [8.16, 6.693, 21.962], [5.495, 1.445, 20.864], [9.302, 1.439, 22.38], [8.158, 3.194, 21.967], [4.324, 1.751, 15.62], [1.654, 3.197, 20.372], [1.116, 3.283, 17.898], [2.859, 5.701, 16.429], [6.91, 3.194, 20.381], [1.076, 4.506, 16.277], [9.63, 3.197, 20.577], [0.426, 1.297, 18.717], [9.508, 1.082, 17.212], [9.624, 10.193, 20.564], [6.863, 8.443, 22.331], [10.231, 6.723, 18.032], [1.654, 10.19, 20.372], [1.659, 6.692, 20.372], [7.652, 3.571, 18.329], [6.381, 6.604, 18.137], [4.049, 1.448, 22.385], [4.758, 8.518, 16.162], [2.906, 6.692, 21.96], [4.45, 6.691, 17.284], [4.409, 2.563, 17.426], [0.597, 8.191, 15.192], [9.043, 5.438, 11.694], [1.424, 7.055, 16.826], [0.611, 1.921, 15.693], [0.245, 4.947, 20.858], [3.724, 7.118, 14.982], [1.611, 8.445, 22.329], [0.432, 4.975, 18.773], [9.499, 3.134, 17.457], [8.158, 10.192, 21.961], [6.861, 1.447, 22.34], [8.077, 8.992, 15.882], [5.832, 8.519, 18.706], [4.051, 4.939, 22.38], [0.244, 8.447, 20.854], [5.493, 8.444, 20.86], [9.424, 9.034, 14.349], [5.301, 1.336, 18.732], [5.864, 4.774, 18.741], [8.497, 9.692, 17.681], [3.208, 9.538, 16.98], [3.135, 4.116, 17.7], [6.674, 7.557, 16.264], [10.118, 0.692, 13.918], [6.214, 10.056, 16.379], [1.176, 3.558, 14.537], [2.882, 8.045, 12.526], [6.498, 2.044, 14.823], [2.502, 0.662, 15.527], [3.179, 4.311, 14.819], [0.501, 10.052, 16.7], [1.503, 9.76, 14.431]]}, "run_times": ["melt and quench of 2 cells with the learned potential PET-MAD, 64 runs (154 atoms): 2,725 to 5,747 s each on 4 vCPUs (AMD EPYC, Intel Xeon).", "r²SCAN relaxation in VASP, 128 runs (154 atoms): 889 to 4,118 s each on 16 vCPUs (AMD EPYC, Intel Xeon).", "HSE06 single point in VASP, 4 runs (154 atoms): 1,072 to 1,148 s each on 16 vCPUs (AMD EPYC, Intel Xeon)."]}